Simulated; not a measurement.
{"material": "amorphous SiO₂/largely crystalline HfO₂ with an oxide layer of 75% V and 25% Ti", "family": "dipole layers between amorphous silica and largely crystalline hafnia", "design": {"dopant": "V", "codopant": "Ti", "share": 25}, "added_cations_1e14_per_cm2": {"Ti": 1.81, "V": 5.44}, "method": "Learned potentials made this structure. NEP89 quenched the two films, and PET-MAD relaxed them, and then, with every mass set to 25 u, melted the middle of the stack at 5000 K, held it at 3200 K for 4.5 ps, cooled it to 1400 K in 9 ps and then to 100 K, and relaxed it. r²SCAN at 500 eV (PAW, Γ point, dipole correction) then relaxed it for up to 12 steps, towards 0.12 eV/Å. Atoms tagged 0 stayed where the potentials put them, and those tagged 2 moved as one body. The undoped stacks' and crystalline oxides' values were calculated beforehand in the DFT code, with the same PAW files. A threshold shift is the vacuum step of a blank, which is the same stack with a layer of HfO₂, less this stack's.", "check_against_measurements": "This method missed its check: for six elements, differences between mean shifts were 0.32 V off, where 0.25 was allowed and predicting no change gives 0.44. That supports a large change's direction, and not its size. The other quantities are unchecked. Measured with Ti alone, in other stacks: about +0.25 V for 1 nm of its oxide (Maeng et al., Applied Physics Letters 96, 082905, 2010). No measured shift was compared for V.", "limits": "There is no silicon channel, gate metal or fixed charge, and the layer was put at the interface by hand. The potentials have no explicit long-range electrostatics. PET-MAD's energies favour large dipoles more than r²SCAN's do, so it probably exaggerates differences between layers. The slab's free faces can set its gap. The melt's height is fixed by an assumed volume for each oxide, which the added thickness mostly repeats.", "note": "This is one small glass. Its step scatters from glass to glass by 0.6 to 1.2 V, depending on the layer, so only the mean of many is a prediction. A state's shares are as the DFT code divides it among the atoms, and another division would give other shares.", "zero_of_the_shifts": "The blank only adds HfO₂ to HfO₂, which should shift nothing, yet its vacuum step lies 0.26 ± 0.05 V from that of the stack with no layer, for an unknown cause. So the zero of these shifts is unsure by about that much, and those from the blank were mostly more negative than the measured ones. This layer's mean shift is negative from the blank and positive from the stack with no layer, so the calculation doesn't show which way it moves a threshold.", "threshold_shift_of_all_cells_V": {"mean": -0.222, "standard_error": 0.061, "cells": 125, "mean_from_the_stack_with_no_layer": 0.061}, "r2SCAN": {"vacuum_step_hafnia_less_silica_eV": -0.494, "slab_gap_eV": 1.119, "highest_filled_state_shares": {"O": 0.94, "Si": 0.0, "Hf": 0.05, "V": 0.01, "Ti": 0.0}, "lowest_empty_state_shares": {"O": 0.23, "Si": 0.01, "Hf": 0.0, "V": 0.75, "Ti": 0.01}, "threshold_shift_V": -0.303, "largest_force_left_eV_per_angstrom": 0.484, "dopants": {"Ti": {"effective_coordination_number": 4.08, "oxygen_bond_angstrom": 1.831, "share_of_its_oxygens_on_Si": 0.38, "share_of_its_oxygens_on_Hf": 0.25}, "V": {"effective_coordination_number": 3.84, "oxygen_bond_angstrom": 1.724, "share_of_its_oxygens_on_Si": 0.15, "share_of_its_oxygens_on_Hf": 0.35}}, "Si_O_Si_bridges": 45, "oxygens_on_one_Si": 6, "O_O_bonds": 0}, "structure_from_the_learned_potentials": {"cell_angstrom": [10.5, 10.5, 30.0], "elements": "O Si O O Si O O O Si O O O Si Si O O Si O O Si Si Si O O O O O O O Si Si O O Si O Si Si O Si O O O O O O O Si O O Si O Si O Si O Si O O O Si O O O Si O O Si Si O O O O O O Hf O O Hf O Hf O Hf O O Hf O O O O O O Hf O O Hf Hf O O Hf O Hf O O O O O O Hf Hf Hf O Hf O Hf Hf O Hf O O O O Hf O O O Hf Hf O O Hf O O O Hf O O Hf O O O Hf O O O O O V O Ti O V O O O O V O O O O O V Ti V V O O O O O O", "tags": "111010011110011110000000011011011100110100001000111110100110100100001011222122221211212122112121111122112111112221121122112212211222121112221221111111111111111111111111111", "positions_angstrom": [[0.391, 8.799, 12.435], [9.481, 9.575, 12.265], [5.891, 6.056, 9.39], [5.727, 4.44, 7.546], [1.74, 8.318, 11.702], [9.86, 3.636, 6.146], [4.069, 10.345, 7.885], [7.414, 7.698, 10.482], [0.513, 1.598, 12.211], [6.896, 3.854, 9.917], [5.64, 7.513, 12.482], [3.89, 1.062, 5.542], [5.192, 7.603, 6.33], [5.951, 0.867, 11.123], [0.837, 5.46, 10.583], [3.162, 5.92, 9.486], [1.613, 6.419, 9.52], [2.062, 2.992, 5.895], [9.553, 6.292, 6.304], [6.739, 4.906, 8.704], [4.602, 10.347, 6.34], [10.162, 10.208, 6.772], [0.714, 2.523, 8.083], [4.682, 3.587, 5.458], [3.867, 2.398, 7.801], [8.272, 9.11, 13.2], [4.631, 1.066, 12.058], [0.279, 1.008, 5.975], [8.87, 2.241, 9.402], [8.427, 8.596, 9.598], [3.622, 2.554, 6.181], [1.537, 7.941, 10.117], [4.837, 5.492, 14.583], [6.007, 8.245, 11.098], [6.201, 0.14, 6.507], [4.479, 6.776, 9.174], [1.144, 5.559, 12.187], [0.507, 1.69, 10.584], [4.22, 1.172, 8.827], [3.1, 0.948, 10.003], [7.399, 4.626, 5.57], [4.439, 8.884, 5.632], [8.222, 4.952, 8.017], [5.248, 6.187, 5.536], [5.633, 1.27, 9.57], [1.017, 6.368, 8.012], [5.783, 4.693, 5.954], [9.318, 7.638, 8.64], [10.248, 5.435, 13.01], [8.87, 4.552, 13.09], [2.914, 9.427, 11.808], [3.179, 0.519, 11.576], [9.832, 0.611, 12.642], [8.778, 4.847, 6.471], [6.282, 9.816, 11.298], [7.301, 9.563, 7.01], [8.658, 9.953, 6.231], [0.363, 2.768, 13.351], [2.029, 6.899, 12.45], [10.303, 7.266, 7.396], [7.209, 1.781, 11.493], [10.142, 0.188, 8.326], [4.367, 7.405, 7.701], [7.986, 2.893, 10.597], [7.586, 9.566, 8.612], [0.325, 8.695, 6.742], [10.347, 1.604, 9.094], [0.586, 2.57, 6.467], [8.855, 3.702, 11.699], [6.732, 8.081, 6.608], [9.225, 9.507, 10.657], [4.696, 8.049, 10.164], [8.976, 9.387, 22.527], [5.477, 6.664, 22.727], [1.978, 8.138, 24.112], [7.054, 7.616, 17.69], [3.719, 1.743, 24.536], [0.224, 0.302, 23.006], [5.47, 4.135, 22.53], [0.224, 5.551, 23.013], [0.107, 5.029, 17.133], [5.479, 8.138, 24.117], [5.551, 5.095, 18.826], [10.308, 8.236, 15.906], [7.225, 0.3, 23.014], [5.101, 7.452, 19.852], [7.223, 1.74, 24.541], [7.497, 8.083, 20.459], [0.227, 9.434, 24.479], [1.975, 6.664, 22.724], [8.983, 5.774, 19.196], [9.058, 4.004, 20.402], [1.974, 1.414, 22.72], [5.583, 9.929, 15.408], [8.971, 2.887, 24.117], [1.789, 9.397, 20.429], [3.819, 10.261, 20.75], [8.959, 3.027, 18.699], [5.587, 8.607, 16.94], [0.172, 8.053, 20.722], [1.971, 2.886, 24.114], [7.23, 9.434, 24.49], [3.701, 5.183, 20.799], [7.299, 1.134, 14.261], [3.727, 6.994, 24.536], [3.471, 2.991, 14.5], [3.616, 2.598, 20.311], [5.488, 3.776, 20.38], [7.642, 1.654, 18.91], [3.782, 6.303, 18.853], [0.224, 1.739, 24.537], [3.725, 5.551, 23.011], [8.976, 6.664, 22.726], [4.008, 1.035, 19.014], [1.888, 3.787, 20.432], [8.974, 1.417, 22.724], [0.367, 6.656, 19.293], [0.378, 5.377, 20.868], [3.729, 9.436, 24.488], [0.228, 6.992, 24.541], [7.236, 0.112, 20.805], [9.079, 9.407, 20.313], [5.482, 9.385, 22.531], [5.475, 1.413, 22.727], [7.103, 5.244, 20.947], [8.978, 8.138, 24.114], [7.224, 5.55, 23.015], [0.213, 2.89, 20.758], [1.234, 2.601, 16.054], [3.724, 0.3, 23.01], [7.215, 4.182, 24.491], [1.981, 9.385, 22.527], [8.791, 0.053, 18.711], [5.471, 2.888, 24.116], [5.331, 9.969, 18.562], [0.198, 0.048, 20.924], [5.741, 9.213, 20.47], [8.966, 4.137, 22.533], [7.229, 6.99, 24.542], [1.972, 4.135, 22.53], [7.079, 6.48, 19.288], [0.217, 4.182, 24.487], [3.72, 4.185, 24.488], [5.629, 2.225, 18.815], [1.986, 0.364, 18.968], [5.918, 3.292, 15.665], [1.602, 1.313, 17.35], [7.319, 2.801, 20.611], [6.241, 6.544, 13.852], [2.175, 4.362, 12.633], [7.487, 2.479, 15.229], [7.863, 1.921, 16.708], [8.192, 9.747, 16.188], [6.667, 7.746, 15.06], [4.155, 7.336, 17.183], [4.43, 4.098, 15.468], [1.591, 4.802, 15.111], [9.858, 8.322, 18.446], [2.272, 7.726, 19.335], [2.068, 1.22, 12.515], [1.943, 5.204, 18.756], [9.733, 9.274, 16.944], [7.214, 9.688, 14.687], [1.813, 3.504, 14.121], [1.46, 4.189, 17.069], [1.512, 2.846, 18.385], [8.6, 3.628, 14.441], [3.516, 4.467, 16.863], [0.507, 0.092, 16.805], [3.254, 1.17, 17.032], [7.614, 5.57, 13.191]]}, "structure_after_r2SCAN": {"cell_angstrom": [10.5, 10.5, 30.0], "elements": "O Si O O Si O O O Si O O O Si Si O O Si O O Si Si Si O O O O O O O Si Si O O Si O Si Si O Si O O O O O O O Si O O Si O Si O Si O Si O O O Si O O O Si O O Si Si O O O O O O Hf O O Hf O Hf O Hf O O Hf O O O O O O Hf O O Hf Hf O O Hf O Hf O O O O O O Hf Hf Hf O Hf O Hf Hf O Hf O O O O Hf O O O Hf Hf O O Hf O O O Hf O O Hf O O O Hf O O O O O V O Ti O V O O O O V O O O O O V Ti V V O O O O O O", "tags": "111010011110011110000000011011011100110100001000111110100110100100001011222122221211212122112121111122112111112221121122112212211222121112221221111111111111111111111111111", "positions_angstrom": [[0.52, 8.67, 12.355], [9.631, 9.479, 12.212], [5.907, 6.076, 9.357], [5.727, 4.44, 7.546], [1.902, 8.266, 11.654], [9.86, 3.636, 6.146], [4.069, 10.345, 7.885], [7.434, 7.684, 10.475], [0.606, 1.554, 12.195], [6.94, 3.892, 9.951], [5.773, 7.576, 12.566], [3.89, 1.062, 5.542], [5.192, 7.603, 6.33], [6.016, 0.867, 11.086], [0.887, 5.468, 10.533], [3.197, 5.861, 9.436], [1.668, 6.412, 9.479], [2.062, 2.992, 5.895], [9.553, 6.292, 6.304], [6.739, 4.906, 8.704], [4.602, 10.347, 6.34], [10.162, 10.208, 6.772], [0.714, 2.523, 8.083], [4.682, 3.587, 5.458], [3.867, 2.398, 7.801], [8.462, 8.959, 13.16], [4.716, 1.058, 12.042], [0.279, 1.008, 5.975], [8.878, 2.245, 9.382], [8.434, 8.594, 9.593], [3.622, 2.554, 6.181], [1.685, 7.938, 10.06], [5.373, 5.329, 14.468], [6.047, 8.238, 11.128], [6.201, 0.14, 6.507], [4.479, 6.776, 9.174], [1.336, 5.507, 12.099], [0.535, 1.661, 10.572], [4.22, 1.172, 8.827], [3.128, 0.936, 10.011], [7.399, 4.626, 5.57], [4.439, 8.884, 5.632], [8.222, 4.952, 8.017], [5.248, 6.187, 5.536], [5.649, 1.284, 9.547], [1.017, 6.368, 8.012], [5.783, 4.693, 5.954], [9.318, 7.638, 8.64], [10.479, 5.4, 12.966], [9.095, 4.555, 13.03], [3.025, 9.415, 11.812], [3.271, 0.5, 11.573], [10.006, 0.494, 12.638], [8.778, 4.847, 6.471], [6.343, 9.816, 11.232], [7.301, 9.563, 7.01], [8.658, 9.953, 6.231], [0.495, 2.729, 13.335], [2.247, 6.833, 12.351], [10.303, 7.266, 7.396], [7.262, 1.786, 11.481], [10.142, 0.188, 8.326], [4.367, 7.405, 7.701], [8.038, 2.912, 10.599], [7.586, 9.566, 8.612], [0.325, 8.695, 6.742], [10.347, 1.604, 9.094], [0.586, 2.57, 6.467], [8.995, 3.655, 11.674], [6.732, 8.081, 6.608], [9.289, 9.478, 10.626], [4.709, 7.994, 10.228], [10.002, 9.128, 22.636], [6.502, 6.406, 22.835], [3.003, 7.88, 24.221], [7.97, 7.293, 17.715], [4.744, 1.484, 24.645], [1.249, 0.043, 23.115], [6.496, 3.876, 22.639], [1.249, 5.292, 23.122], [1.171, 4.967, 17.332], [6.505, 7.879, 24.226], [6.516, 4.819, 18.932], [11.33, 8.01, 15.85], [8.25, 0.042, 23.122], [6.135, 7.206, 19.993], [8.248, 1.481, 24.65], [8.523, 7.864, 20.459], [1.252, 9.175, 24.588], [3.0, 6.405, 22.833], [9.976, 5.534, 19.305], [10.074, 3.752, 20.506], [2.999, 1.156, 22.829], [6.445, 9.87, 15.814], [9.996, 2.628, 24.226], [2.779, 9.121, 20.564], [4.821, 10.032, 20.857], [10.027, 2.79, 18.765], [6.445, 8.259, 17.092], [1.13, 7.828, 20.718], [2.997, 2.628, 24.222], [8.256, 9.175, 24.598], [4.738, 4.924, 20.948], [7.961, 1.019, 14.335], [4.752, 6.736, 24.645], [3.844, 2.962, 14.253], [4.621, 2.338, 20.417], [6.496, 3.514, 20.497], [8.656, 1.468, 18.924], [4.764, 6.051, 19.084], [1.249, 1.481, 24.646], [4.75, 5.292, 23.12], [10.001, 6.406, 22.834], [5.009, 0.79, 19.103], [2.891, 3.513, 20.592], [9.999, 1.159, 22.833], [1.368, 6.361, 19.338], [1.389, 5.137, 20.958], [4.754, 9.178, 24.596], [1.254, 6.733, 24.649], [8.258, -0.144, 20.909], [10.074, 9.206, 20.363], [6.508, 9.126, 22.64], [6.5, 1.155, 22.836], [8.098, 4.991, 21.038], [10.003, 7.879, 24.223], [8.25, 5.291, 23.123], [1.206, 2.639, 20.911], [1.992, 2.448, 16.271], [4.75, 0.042, 23.119], [8.24, 3.924, 24.6], [3.006, 9.127, 22.635], [9.758, -0.169, 18.733], [6.496, 2.63, 24.224], [6.266, 9.685, 18.686], [1.215, -0.2, 21.011], [6.757, 8.985, 20.587], [9.991, 3.878, 22.642], [8.254, 6.732, 24.65], [2.997, 3.877, 22.639], [8.075, 6.219, 19.374], [1.242, 3.924, 24.596], [4.745, 3.927, 24.597], [6.617, 1.952, 18.928], [2.958, 0.068, 19.027], [6.3, 2.943, 15.538], [2.555, 1.016, 17.509], [8.349, 2.55, 20.661], [6.61, 6.593, 13.817], [2.347, 4.249, 12.388], [7.99, 2.395, 15.267], [8.529, 1.974, 16.747], [9.19, 9.506, 16.132], [7.181, 7.632, 15.13], [5.04, 6.965, 17.328], [4.907, 3.884, 15.233], [1.769, 4.633, 14.862], [10.882, 8.069, 18.405], [3.277, 7.455, 19.499], [2.172, 1.219, 12.5], [2.99, 4.895, 18.929], [10.733, 9.0, 16.916], [7.912, 9.616, 14.874], [2.084, 3.415, 13.915], [2.325, 3.842, 17.314], [2.463, 2.552, 18.599], [8.822, 3.715, 14.418], [4.046, 4.231, 16.659], [1.524, -0.168, 16.822], [4.195, 1.012, 17.125], [7.89, 5.637, 13.007]]}, "run_times": ["melt and quench of 2 cells with the learned potential PET-MAD, 64 runs (171 atoms): 2,806 to 5,474 s each on 4 vCPUs (AMD EPYC, Intel Xeon).", "r²SCAN relaxation, 127 runs (171 atoms): 115 to 875 s each on 16 vCPUs (AMD EPYC, Intel Xeon).", "HSE06 single point, 4 runs (171 atoms): 516 to 1,240 s each on 16 vCPUs (AMD EPYC, Intel Xeon)."]}